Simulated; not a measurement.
{"series": "Core levels after adsorption of HfI4 on monoclinic HfO₂(-111)", "what_changes": "how the surface is ended", "about": "These values are gathered from the members' own records, and the series may have further members that aren't given here. A pair of members is compared in the methods that have both. The methods disagree on it if two put it in opposite orders, each by more than any stated margin, and it's otherwise too close to tell if one is within that margin. Signs are counted likewise. A percentage is null where the mean size is within the margin. Agreement between methods doesn't show that they're right.", "quantities": [{"quantity": "Hf 4f7/2 binding energy from the clean face's vacuum level, in eV", "methods_and_checks": ["Plane-wave PAW DFT in VASP 6.6.1, as the difference of total energies with and without a core hole, corrected on a surface for the hole's periodic images. Each functional takes the same structure, which r²SCAN+rVV10 in our DFT code relaxed, mostly from a learned potential's proposal. Each element's binding energies are tied to one measured line, so the functionals' agreement on their size shows little, and it's their changes between members that test them. The runs have a frozen core, and on our test molecules r²SCAN's 2p shifts of Al, Si, P and S were on average 6 to 7% larger than all-electron PySCF's, by up to 0.6 eV, and some metals' were off by as large a share or more. A small shift whose initial- and final-state parts nearly cancel can be off by a larger one. A member with unlike atoms of an element gives the sort that its note names. Unless the quantity names an element, that atom can be of another element from one member to the next, as the one that binds comes first. Outside metals each face has its own zero, its vacuum level, so a change of binding energy between faces includes that of their potentials, and spectra wouldn't show it as it stands. Members can differ in their site and coverage, and their own records have the known errors."], "members": [{"member": "bare monoclinic HfO₂(-111)", "note": "4f7/2 of Hf in HfI4, bonded to 4 I, and to 2 O of the surface; its sort is unchecked against measurements", "r²SCAN": 21.87, "HSE06": 21.91, "PBEsol": 21.52}, {"member": "fluorinated monoclinic HfO₂(-111), with 18.3 F per nm²", "note": "4f7/2 of Hf in HfI4, bonded to 4 I, and to 2 F of the surface; its sort is unchecked against measurements", "r²SCAN": 23.01, "HSE06": 23.1, "PBEsol": 22.62}, {"member": "hydroxylated monoclinic HfO₂(-111), with 2.3 terminal OH and 2.3 bridging OH per nm²", "note": "4f7/2 of Hf in HfI4, bonded to 4 I, and to O of the surface; its sort is unchecked against measurements", "r²SCAN": 22.11, "HSE06": 22.17, "PBEsol": 21.74}], "agreement": {"margin": 0.1, "all methods": {"on_each_member's_sign": {"agree": 3, "disagree": 0}, "on_each_pair's_order": {"agree": 3, "disagree": 0}}, "HSE06 against r²SCAN": {"on_each_member's_sign": {"agree": 3, "disagree": 0}, "on_each_pair's_order": {"agree": 3, "disagree": 0}, "mean_difference": 0.0633, "mean_absolute_difference_as_percent_of_the_mean_size": 0.3, "mean_absolute_difference_in_changes_between_members_as_percent_of_their_mean_size": 4.4}, "PBEsol against r²SCAN": {"on_each_member's_sign": {"agree": 3, "disagree": 0}, "on_each_pair's_order": {"agree": 3, "disagree": 0}, "mean_difference": -0.37, "mean_absolute_difference_as_percent_of_the_mean_size": 1.7, "mean_absolute_difference_in_changes_between_members_as_percent_of_their_mean_size": 3.5}}}, {"quantity": "shift from free HfI4's Hf bonded to 4 I, in eV", "methods_and_checks": ["Plane-wave PAW DFT in VASP 6.6.1, as the difference of total energies with and without a core hole, corrected on a surface for the hole's periodic images. Each functional takes the same structure, which r²SCAN+rVV10 in our DFT code relaxed, mostly from a learned potential's proposal. Each element's binding energies are tied to one measured line, so the functionals' agreement on their size shows little, and it's their changes between members that test them. The runs have a frozen core, and on our test molecules r²SCAN's 2p shifts of Al, Si, P and S were on average 6 to 7% larger than all-electron PySCF's, by up to 0.6 eV, and some metals' were off by as large a share or more. A small shift whose initial- and final-state parts nearly cancel can be off by a larger one. A member with unlike atoms of an element gives the sort that its note names. Unless the quantity names an element, that atom can be of another element from one member to the next, as the one that binds comes first. Outside metals each face has its own zero, its vacuum level, so a change of binding energy between faces includes that of their potentials, and spectra wouldn't show it as it stands. Members can differ in their site and coverage, and their own records have the known errors."], "members": [{"member": "bare monoclinic HfO₂(-111)", "note": "4f7/2 of Hf in HfI4, bonded to 4 I, and to 2 O of the surface; counted from free HfI4's Hf bonded to 4 I; its sort is unchecked against measurements", "r²SCAN": -1.42, "HSE06": -1.42, "PBEsol": -1.44}, {"member": "fluorinated monoclinic HfO₂(-111), with 18.3 F per nm²", "note": "4f7/2 of Hf in HfI4, bonded to 4 I, and to 2 F of the surface; counted from free HfI4's Hf bonded to 4 I; its sort is unchecked against measurements", "r²SCAN": -0.29, "HSE06": -0.24, "PBEsol": -0.34}, {"member": "hydroxylated monoclinic HfO₂(-111), with 2.3 terminal OH and 2.3 bridging OH per nm²", "note": "4f7/2 of Hf in HfI4, bonded to 4 I, and to O of the surface; counted from free HfI4's Hf bonded to 4 I; its sort is unchecked against measurements", "r²SCAN": -1.18, "HSE06": -1.17, "PBEsol": -1.21}], "agreement": {"margin": 0.1, "all methods": {"on_each_member's_sign": {"agree": 3, "disagree": 0}, "on_each_pair's_order": {"agree": 3, "disagree": 0}}, "HSE06 against r²SCAN": {"on_each_member's_sign": {"agree": 3, "disagree": 0}, "on_each_pair's_order": {"agree": 3, "disagree": 0}, "mean_difference": 0.02, "mean_absolute_difference_as_percent_of_the_mean_size": 2.1, "mean_absolute_difference_in_changes_between_members_as_percent_of_their_mean_size": 4.4}, "PBEsol against r²SCAN": {"on_each_member's_sign": {"agree": 3, "disagree": 0}, "on_each_pair's_order": {"agree": 3, "disagree": 0}, "mean_difference": -0.0333, "mean_absolute_difference_as_percent_of_the_mean_size": 3.5, "mean_absolute_difference_in_changes_between_members_as_percent_of_their_mean_size": 2.7}}}, {"quantity": "I 3d5/2 binding energy from the clean face's vacuum level, in eV", "methods_and_checks": ["Plane-wave PAW DFT in VASP 6.6.1, as the difference of total energies with and without a core hole, corrected on a surface for the hole's periodic images. Each functional takes the same structure, which r²SCAN+rVV10 in our DFT code relaxed, mostly from a learned potential's proposal. Each element's binding energies are tied to one measured line, so the functionals' agreement on their size shows little, and it's their changes between members that test them. The runs have a frozen core, and on our test molecules r²SCAN's 2p shifts of Al, Si, P and S were on average 6 to 7% larger than all-electron PySCF's, by up to 0.6 eV, and some metals' were off by as large a share or more. A small shift whose initial- and final-state parts nearly cancel can be off by a larger one. A member with unlike atoms of an element gives the sort that its note names. Unless the quantity names an element, that atom can be of another element from one member to the next, as the one that binds comes first. Outside metals each face has its own zero, its vacuum level, so a change of binding energy between faces includes that of their potentials, and spectra wouldn't show it as it stands. Members can differ in their site and coverage, and their own records have the known errors."], "members": [{"member": "bare monoclinic HfO₂(-111)", "note": "3d5/2 of I in HfI4, bonded to Hf, and to 2 Hf of the surface; its sort is unchecked against measurements", "r²SCAN": 624.66, "HSE06": 624.7, "PBEsol": 624.71}, {"member": "fluorinated monoclinic HfO₂(-111), with 18.3 F per nm²", "note": "3d5/2 of I in HfI4, bonded to Hf, and to Hf of the surface; its sort is unchecked against measurements", "r²SCAN": 625.44, "HSE06": 625.52, "PBEsol": 625.44}, {"member": "hydroxylated monoclinic HfO₂(-111), with 2.3 terminal OH and 2.3 bridging OH per nm²", "note": "3d5/2 of I in HfI4, bonded to Hf, and to Hf of the surface; its sort is unchecked against measurements", "r²SCAN": 624.72, "HSE06": 624.78, "PBEsol": 624.75}], "agreement": {"margin": 0.1, "all methods": {"on_each_member's_sign": {"agree": 3, "disagree": 0}, "on_each_pair's_order": {"agree": 2, "disagree": 0, "too_close_to_tell": 1}}, "HSE06 against r²SCAN": {"on_each_member's_sign": {"agree": 3, "disagree": 0}, "on_each_pair's_order": {"agree": 2, "disagree": 0, "too_close_to_tell": 1}, "mean_difference": 0.06, "mean_absolute_difference_as_percent_of_the_mean_size": 0.0, "mean_absolute_difference_in_changes_between_members_as_percent_of_their_mean_size": 5.1}, "PBEsol against r²SCAN": {"on_each_member's_sign": {"agree": 3, "disagree": 0}, "on_each_pair's_order": {"agree": 2, "disagree": 0, "too_close_to_tell": 1}, "mean_difference": 0.0267, "mean_absolute_difference_as_percent_of_the_mean_size": 0.0, "mean_absolute_difference_in_changes_between_members_as_percent_of_their_mean_size": 6.4}}}, {"quantity": "shift from free HfI4's I bonded to Hf, in eV", "methods_and_checks": ["Plane-wave PAW DFT in VASP 6.6.1, as the difference of total energies with and without a core hole, corrected on a surface for the hole's periodic images. Each functional takes the same structure, which r²SCAN+rVV10 in our DFT code relaxed, mostly from a learned potential's proposal. Each element's binding energies are tied to one measured line, so the functionals' agreement on their size shows little, and it's their changes between members that test them. The runs have a frozen core, and on our test molecules r²SCAN's 2p shifts of Al, Si, P and S were on average 6 to 7% larger than all-electron PySCF's, by up to 0.6 eV, and some metals' were off by as large a share or more. A small shift whose initial- and final-state parts nearly cancel can be off by a larger one. A member with unlike atoms of an element gives the sort that its note names. Unless the quantity names an element, that atom can be of another element from one member to the next, as the one that binds comes first. Outside metals each face has its own zero, its vacuum level, so a change of binding energy between faces includes that of their potentials, and spectra wouldn't show it as it stands. Members can differ in their site and coverage, and their own records have the known errors."], "members": [{"member": "bare monoclinic HfO₂(-111)", "note": "3d5/2 of I in HfI4, bonded to Hf, and to 2 Hf of the surface; counted from free HfI4's I bonded to Hf; its sort is unchecked against measurements", "r²SCAN": -1.64, "HSE06": -1.64, "PBEsol": -1.61}, {"member": "fluorinated monoclinic HfO₂(-111), with 18.3 F per nm²", "note": "3d5/2 of I in HfI4, bonded to Hf, and to Hf of the surface; counted from free HfI4's I bonded to Hf; its sort is unchecked against measurements", "r²SCAN": -0.86, "HSE06": -0.82, "PBEsol": -0.88}, {"member": "hydroxylated monoclinic HfO₂(-111), with 2.3 terminal OH and 2.3 bridging OH per nm²", "note": "3d5/2 of I in HfI4, bonded to Hf, and to Hf of the surface; counted from free HfI4's I bonded to Hf; its sort is unchecked against measurements", "r²SCAN": -1.58, "HSE06": -1.57, "PBEsol": -1.57}], "agreement": {"margin": 0.1, "all methods": {"on_each_member's_sign": {"agree": 3, "disagree": 0}, "on_each_pair's_order": {"agree": 2, "disagree": 0, "too_close_to_tell": 1}}, "HSE06 against r²SCAN": {"on_each_member's_sign": {"agree": 3, "disagree": 0}, "on_each_pair's_order": {"agree": 2, "disagree": 0, "too_close_to_tell": 1}, "mean_difference": 0.0167, "mean_absolute_difference_as_percent_of_the_mean_size": 1.2, "mean_absolute_difference_in_changes_between_members_as_percent_of_their_mean_size": 5.1}, "PBEsol against r²SCAN": {"on_each_member's_sign": {"agree": 3, "disagree": 0}, "on_each_pair's_order": {"agree": 2, "disagree": 0, "too_close_to_tell": 1}, "mean_difference": 0.00667, "mean_absolute_difference_as_percent_of_the_mean_size": 1.5, "mean_absolute_difference_in_changes_between_members_as_percent_of_their_mean_size": 6.4}}}, {"quantity": "shift from the substrate's own line, of a surface atom that the species has changed, in eV", "methods_and_checks": ["Plane-wave PAW DFT in VASP 6.6.1, as the difference of total energies with and without a core hole, corrected on a surface for the hole's periodic images. Each functional takes the same structure, which r²SCAN+rVV10 in our DFT code relaxed, mostly from a learned potential's proposal. Each element's binding energies are tied to one measured line, so the functionals' agreement on their size shows little, and it's their changes between members that test them. The runs have a frozen core, and on our test molecules r²SCAN's 2p shifts of Al, Si, P and S were on average 6 to 7% larger than all-electron PySCF's, by up to 0.6 eV, and some metals' were off by as large a share or more. A small shift whose initial- and final-state parts nearly cancel can be off by a larger one. A member with unlike atoms of an element gives the sort that its note names. Unless the quantity names an element, that atom can be of another element from one member to the next, as the one that binds comes first. Outside metals each face has its own zero, its vacuum level, so a change of binding energy between faces includes that of their potentials, and spectra wouldn't show it as it stands. Members can differ in their site and coverage, and their own records have the known errors."], "members": [{"member": "bare monoclinic HfO₂(-111)", "note": "4f7/2 of surface Hf bonded to 6 O, and to I of the species; its sort is unchecked against measurements", "r²SCAN": -0.16, "HSE06": -0.14, "PBEsol": -0.17}, {"member": "fluorinated monoclinic HfO₂(-111), with 18.3 F per nm²", "note": "4f7/2 of surface Hf bonded to 3 O and 4 F, and to I of the species; its own record has a doubt; its sort is unchecked against measurements. Its energy was slow to settle, probably as electrons drifted into a level that the hole pulls down, so every functional's value may include some or all of that transfer.", "HSE06": 0.76, "PBEsol": 0.66}, {"member": "hydroxylated monoclinic HfO₂(-111), with 2.3 terminal OH and 2.3 bridging OH per nm²", "note": "4f7/2 of surface Hf bonded to 6 O, and to I of the species; its sort is unchecked against measurements", "r²SCAN": 0.17, "HSE06": 0.2, "PBEsol": 0.15}]}]}